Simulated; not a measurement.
{"formula": "Nb4MoRh5", "space_group": "Pmmm", "property": "optical response and colour of a metal", "method": {"name": "r²SCAN", "program": "dft", "known_error": "In our tests on 21 metals, its reflectance near 633 nm missed the measured one by 4 percentage points in the median, but by 19 to 28 in copper, TiN and AuAl₂, and in an earlier test by 38 in VN."}, "notes": ["The spectrum is that of independent particles, without local fields or spin–orbit coupling. The free electrons' damping isn't calculated, but taken as 0.1 eV. The transitions between bands are smeared by 0.1 eV, and their lifetimes, which would smooth peaks and dips, are left out.", "A reflectance is a flat surface's at normal incidence, and the colour is that of its mirror reflection in daylight. They and ε are means over polarisations. The film is free-standing and has that mean ε, and the sunlight is AM1.5G. The sphere is far smaller than the wavelength, and a value for a range is a mean over photon energy.", "The lowest plasmon is taken as the first energy at which ε₁ rises through zero with an ε₂ under 2, or under 5 if that zero is sharp. The strongest peak of energy loss can lie far higher. Over 8 eV ε₁ often grazes zero, so the plasmon can be many eV wide, and another zero could have counted. Its energy hasn't been tested against measurement."], "values": {"unscreened_plasma_energy_of_free_electrons_eV": 6.71, "least_unscreened_plasma_energy_over_polarisations_eV": 6.03, "polarisation_of_plasmon_and_onset": "along b", "lowest_plasmon_eV": 9.76, "interband_onset_eV": null, "reflectance_percent": {"450 nm": 64, "550 nm": 64, "633 nm": 62, "650 nm": 62}, "permittivity_at_633_nm": {"ε1": 1.8, "ε2": 38}, "interband_ε2": {"0.5 eV": 70, "0.75 eV": 29, "1 eV": 22, "1.25 eV": 26, "1.5 eV": 30, "2 eV": 38, "3 eV": 20, "5 eV": 14}, "colour_CIELAB": {"L*": 84, "a*": -1, "b*": 0, "C*": 1}, "sunlight_absorbed_by_an_opaque_piece_percent": 33, "daylight_through_a_10_nm_film_percent": 11, "width_of_hyperbolic_range_eV": 0.0, "absorption_of_a_small_sphere_in_water_um2_per_um3": {"400 to 700 nm": 9.1, "700 to 1350 nm": 4.4}, "mean_interband_ε2_from_800_to_2500_nm": 31}, "structure": {"cell": {"a": 2.817, "b": 3.861, "c": 14.16}, "sites": [["Nb", "2q", 0, 0, 0.1937], ["Nb", "2q", 0, 0, 0.3983], ["Mo", "1a", 0, 0, 0], ["Rh", "1h", 0.5, 0.5, 0.5], ["Rh", "2t", 0.5, 0.5, 0.0961], ["Rh", "2t", 0.5, 0.5, 0.2979]], "relaxed_in": "r²SCAN", "starting_structure": "a calculated one from the Alexandria database"}, "ground_state": {"method": "r²SCAN", "program": "dft", "energy_above_hull_meV_per_atom": 44, "magnetic_order": "none"}, "notes_on_the_results": {"notes": ["The free electrons' plasma energy is 6.71 eV (6.9 along a, 7.1 along b and 6.0 along c). The plasmon is given for light polarised along b, where the crystal conducts best. That polarisation's ε₁ first rises through zero at 1.45 eV, but with an ε₂ of 20 that is too damped to count as a plasmon. The lowest zero that is sharp, or has little loss, is the plasmon at 9.76 eV.", "Up to 8 eV, the mean ε₂ of the transitions between bands has a local peak of 38 at 2.0 eV. For light polarised along b, the ε₂ of the transitions between bands is already over 1 at 0.3 eV, the lowest energy that is looked at, so no onset is given. A clear window, in which it stays under 1 just above the plasmon, is looked for only where the plasmon lies under 5 eV.", "At 633 nm, by axis, ε is −1.5 + 44i along a, 4.6 + 28i along b and 2.2 + 43i along c. Depending on the polarisation, it reflects 66% along a, 57% along b and 65% along c, a contrast of 9 points.", "The absorption of a small sphere of it in water has no strong, clear peak between 0.5 and 5 eV, but rises to 37 μm² per μm³ by 5 eV. The sphere's plasmon needs ε₁ near −3.5 and a small ε₂.", "From 2.94 eV to 4.08 eV, ε₁ is negative for one polarisation and positive for another, and that is the widest of several such stretches. But to count as hyperbolic it has to be larger in size than ε₂ in both, and no such range is 0.05 eV wide. Within that stretch it comes nearest at 3.32 eV, where ε is −8.7 + 18i along a, 3.5 + 18i along b and −8.9 + 19i along c."]}, "run_times": {"this_property": ["r²SCAN single point with independent-particle optics (10 atoms, 495 k-points, 177 bands, k·p interpolation between the k-points): 4.4 min on 4 vCPUs (AMD EPYC)."]}}